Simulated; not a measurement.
{"film": "amorphous InGaZnO₄ of low density (5.53 g/cm³)", "defect": "one added H", "method": "Plane-wave PAW DFT in VASP 6.6.1, with the potentials In_d, Ga_d_GW, Zn, O and H, at 450 eV, in a periodic amorphous cell of about 72 metal atoms, made self-consistent at the one k-point (¼, ¼, ¼). Each run begins with a rough one in PBEsol, which in a charged cell gives a BRMIX warning, as it starts from neutral atoms. Every run is a single point at a structure that r²SCAN relaxed in our DFT code, in a cell that a learned potential had quenched. A defect's structure is a minimum from a search about one site. It needn't be the lowest there, nor its charge the stable one. The cell has one defect for about 100 O, and a uniform background cancels any charge. Its O are matched to the perfect film's by the least movement, which also names any vacant site, and a distance from the defect is from the nearest of that site and its H. r²SCAN and LAK are meta-GGAs, and HSE06 is a screened hybrid. A quadrupole coupling, as NMR sees it, is C_Q = eQV_zz/h, where V_zz is the largest principal value in size of the electric field gradient at the nucleus, with the atoms at rest and no spin. η is that tensor's asymmetry, from 0 to 1, and near 1 the sign of C_Q means little. Q is 2.85783 for ²H, −25.58 for ¹⁷O, 772 for ¹¹⁵In, 107 for ⁷¹Ga and 122 for ⁶⁷Zn, in mb (Pyykkö, Mol. Phys. 116, 1328, 2018), the last good to 8%. The cores are frozen, so their polarisation is left out. The atoms described are any H, any hydroxyl's O, the nearest metal to any H on metal and, where electrons are trapped, the nearby metal or pair of metals whose spheres gain most s electrons in r²SCAN. Beside an H, those must also match the metals that hold the electrons in our DFT code. If that leaves no O or no metal, the most changed one is added, which is that within 4 Å whose 1s level the defect moves most, up or down. In, Ga and Zn count as bonded to O within 2.65, 2.35 and 2.5 Å, and to H within 2.45, 2.2 and 2.25, and H to O within 1.3.", "film's_making": "The film is modelled by 8 cubic, periodic and stoichiometric cells of 168 atoms, with no surface and no hydrogen of their own. A learned potential cooled each from a melt, at 10 K/ps from 1,900 to 700 K, in a swollen box that it then released, which left it less dense, with wider voids. r²SCAN relaxed the cells to zero pressure, though a cube keeps a shear stress of about 1 GPa, and aged them: it put a vacancy (neutral, and +2) or a proton at each O, or a hydride beside each metal atom, relaxed, undid that and relaxed again, and kept any form that was over 0.04 eV lower with no O–O or metal–metal bond. A wider search can still find lower ones. A sputtered or ALD film isn't made so, and its structure may differ.", "known_errors": "Against PySCF's r²SCAN with all electrons in 11 small molecules, the gradients at In, Ga and Zn were on average 10 to 12% too small with the usual potentials, and 2 to 4% with semicore ones, which free the next s and p shells. With either they were about 4% too small at O, and 3% too large at H. In four cells of amorphous InGaZnO₄, semicore potentials raised In's by 10%, Ga's by 9% and Zn's by 4%. No value here is corrected for that. In five defects' cells with the usual potentials, a cutoff of 600 eV or four k-points moved an element's in r²SCAN by under 1% on average. No larger cell was tried, and no second code has repeated a film.", "lab_check": "Against seven measured couplings of Zn, Ga and O in crystalline oxides and hydroxides, r²SCAN's median miss was 20%, which misses our bar of 15%, LAK's 20% and HSE06's 18%. r²SCAN's were 20 to 26% too small at three Ga, 43% at the one Zn, and up to 17% too large at three O. With semicore potentials, which we tried afterwards, its median miss was 18%. We found none at In or H, or in a film.", "series": "Quadrupole couplings: added H atoms in amorphous InGaZnO₄ of low density (5.53 g/cm³)", "cell": {"name": "cell 4, site 141", "atoms_with_no_defect": "In24 Ga24 Zn24 O96", "side_Å": 13.16, "film's_density_g/cm³": 5.53}, "charge": "−1", "hydrogen_is": "a hydroxyl", "atoms_within_4_Å_of_the_defect_or_described_below,_by_their_numbers_in_this_cell,_xyz_in_Å": "H 168: 0.00 0.00 0.00; O 106: 0.23 -0.91 -0.37; O 141: -0.09 1.43 0.74; Ga 41: 1.16 -1.67 1.10; Zn 55: 1.27 1.17 -1.88; O 115: 0.39 -0.74 2.45; In 7: -1.59 0.58 2.18; In 4: -0.60 -1.60 -2.24; Zn 52: 1.48 1.95 1.62; Ga 26: -0.94 2.84 -0.20; O 143: -0.35 0.49 -2.97; In 13: -2.86 -1.36 0.49; O 118: 0.61 2.87 -1.43; O 142: -3.22 0.19 -0.86; O 153: 2.58 -0.09 -2.22; O 88: 3.05 -1.27 0.89; O 160: -2.55 2.38 1.12; O 74: -2.20 -2.80 -1.08; O 73: 0.41 -3.41 -1.76; O 89: -2.22 2.87 -1.52; O 140: 2.66 1.04 2.76", "about_this_form": ["A wider search in r²SCAN has since found a lower form at this site and charge.", "In r²SCAN this form's highest filled level lies over the conduction edge or within 0.3 eV of it, so in a larger cell the band may take its electrons.", "Its H is bonded as at charge +1, and metals nearby trap the two further electrons. Except in Ga-rich films with no In, such forms nearly always lie over their site's form at +1 in HSE06, even with the Fermi level at the conduction edge.", "The film doesn't go back once this defect is undone, so its changes include a lasting rearrangement."], "nuclei": [{"nucleus": "²H of atom 168", "is": "a hydroxyl's H", "neighbours_(and_how_many_O_each_metal_has)": "nearest O at 1.010 and 1.62 Å; its O has Ga at 1.89 Å (4 O), In at 2.16 Å (6 O)", "C_Q_MHz": {"r²SCAN": 0.17, "LAK": 0.167, "HSE06": 0.17}, "η": {"r²SCAN": 0.12, "LAK": 0.12, "HSE06": 0.12}}, {"nucleus": "¹⁷O of atom 106", "is": "a hydroxyl's O", "neighbours_(and_how_many_O_each_metal_has)": "Ga at 1.89 Å (4 O), In at 2.16 Å (6 O); H at 1.010 Å", "from_the_defect_Å": 1.01, "in_the_perfect_film": "Ga at 1.83 Å (4 O), Zn at 2.03 Å (4 O), In at 2.11 Å (6 O)", "moved_from_there_Å": 0.24, "in_the_perfect_film_in_r²SCAN": {"C_Q_MHz": 5.36, "η": 0.7}, "C_Q_MHz": {"r²SCAN": 6.06, "LAK": 5.93, "HSE06": 6.26}, "η": {"r²SCAN": 0.4, "LAK": 0.5, "HSE06": 0.35}}, {"nucleus": "¹¹⁵In of atom 7", "is": "a metal with a share of the trapped electrons", "neighbours": "O at 2.21, 2.25, 2.30, 2.39 and 2.42 Å; nearest metal In at 2.87 Å", "from_the_defect_Å": 2.76, "in_the_perfect_film": "O at 2.07, 2.10, 2.13, 2.21 and 2.23 Å; nearest metal Ga at 3.09 Å", "moved_from_there_Å": 0.45, "s_electrons_gained_in_r²SCAN": 0.14, "in_the_perfect_film_in_r²SCAN": {"C_Q_MHz": 125, "η": 0.84}, "C_Q_MHz": {"r²SCAN": -203, "LAK": -216, "HSE06": -225}, "η": {"r²SCAN": 0.41, "LAK": 0.37, "HSE06": 0.39}}, {"nucleus": "¹¹⁵In of atom 13", "is": "a metal with a share of the trapped electrons", "neighbours": "O at 2.09, 2.11, 2.23 and 2.39 Å; nearest metal In at 2.87 Å", "from_the_defect_Å": 3.2, "in_the_perfect_film": "O at 2.04, 2.06, 2.19, 2.22 and 2.24 Å; nearest metal In at 3.28 Å", "moved_from_there_Å": 0.3, "s_electrons_gained_in_r²SCAN": 0.09, "in_the_perfect_film_in_r²SCAN": {"C_Q_MHz": -381, "η": 0.99}, "C_Q_MHz": {"r²SCAN": 330, "LAK": 333, "HSE06": 351}, "η": {"r²SCAN": 0.82, "LAK": 0.75, "HSE06": 0.78}}], "other_atoms_within_4_Å": {"columns": "the atom (and its neighbours), its distance from the defect in Å, C_Q in MHz in the perfect film in r²SCAN, the same here in r²SCAN, LAK and HSE06, and η here in r²SCAN", "rows": ["O 141 (InGaZn) 1.62 4.90 -2.12 -2.11 -2.15 0.88", "Ga 41 (4 O) 2.31 20.5 -19.8 -19.9 -20.8 0.84", "Zn 55 (3 O, was 4 O) 2.55 21.6 44.3 44.9 -45.9 0.97", "O 115 (In2Ga) 2.58 5.87 5.82 5.45 6.01 0.51", "In 4 (6 O) 2.82 219 -155 -154 -164 0.59", "Zn 52 (3 O, was 4 O) 2.94 37.4 58.6 59.5 59.1 0.18", "Ga 26 (5 O, was 4 O) 3.00 18.1 -17.6 -17.7 -18.4 0.48", "O 143 (InGaZn2) 3.04 -3.13 -2.70 -2.67 -2.74 0.70", "O 118 (Ga2Zn) 3.26 5.59 5.50 5.27 5.62 0.10", "O 142 (In3) 3.34 -2.83 3.95 3.52 4.15 0.69", "O 153 (InGaZn) 3.41 5.86 5.99 5.60 6.20 0.56", "O 88 (Ga2Zn) 3.42 3.73 2.66 2.49 2.79 0.94", "O 160 (In2GaZn, was In3) 3.66 3.65 1.78 1.56 -1.97 0.90", "O 74 (In3Zn) 3.72 -2.46 -2.27 -2.14 -2.39 0.25", "O 73 (InGaZn) 3.85 5.35 5.52 5.10 5.71 0.80", "O 89 (InGaZn) 3.94 6.22 3.87 3.54 4.06 0.69", "O 140 (InGaZn) 3.97 4.35 3.88 3.57 4.00 0.51"]}, "run_times": ["r²SCAN ground state, with core levels and field gradients, in VASP, 2 runs (168 to 169 atoms): 605 to 768 s each on 16 vCPUs (AMD EPYC).", "LAK ground state, with core levels and field gradients, in VASP (169 atoms): 868 s on 16 vCPUs (Intel Xeon).", "HSE06 ground state, with core levels and field gradients, in VASP (169 atoms): 3,094 s on 16 vCPUs (Intel Xeon)."]}